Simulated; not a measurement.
{"material": "amorphous SiO₂/largely crystalline HfO₂ with an oxide layer of 50% Dy and 50% Pa", "family": "dipole layers between amorphous silica and largely crystalline hafnia", "design": {"dopant": "Dy", "codopant": "Pa", "share": 50}, "added_cations_1e14_per_cm2": {"Dy": 3.63, "Pa": 3.63}, "method": "Learned potentials made this structure. NEP89 quenched the two films, and PET-MAD relaxed them, and then, with every mass set to 25 u, melted the middle of the stack at 5000 K, held it at 3200 K for 4.5 ps, cooled it to 1400 K in 9 ps and then to 100 K, and relaxed it. r²SCAN in our DFT code at 500 eV (PAW, Γ point, dipole correction) then relaxed it for up to 12 steps, towards 0.12 eV/Å. Atoms tagged 0 stayed where the potentials put them, and those tagged 2 moved as one body. The undoped stacks' and crystalline oxides' values were calculated beforehand in our DFT code, with the same PAW files. A threshold shift is the vacuum step of a blank, which is the same stack with a layer of HfO₂, less this stack's. The learned potential is poor for open 4f shells, so it melted Y in place of Dy, and only the DFT relaxation tells the two apart. There Dy is trivalent, with its 4f electrons held in the core, so their levels are left out of the gap.", "check_against_measurements": "This method missed its check: for six elements, differences between mean shifts were 0.32 V off, where 0.25 was allowed and predicting no change gives 0.44. That supports a large change's direction, and not its size. The other quantities are unchecked. Measured with Dy alone, in other stacks: about −0.25 V from a 1 nm cap, of which an unknown share reached the interface (Van Elshocht et al., Journal of Vacuum Science and Technology B 27, 209, 2009). No measured shift was compared for Pa.", "limits": "There is no silicon channel, gate metal or fixed charge, and the layer was put at the interface by hand. The potentials have no explicit long-range electrostatics. PET-MAD's energies favour large dipoles more than r²SCAN's do, so it probably exaggerates differences between layers. The slab's free faces can set its gap. The melt's height is fixed by an assumed volume for each oxide, which the added thickness mostly repeats.", "note": "This is one small glass. Its step scatters from glass to glass by 0.6 to 1.2 V, depending on the layer, so only the mean of many is a prediction. A state's shares are as our DFT code divides it among the atoms, and another division would give other shares.", "caution": "Some of these results are doubtful; see the notes after them.", "zero_of_the_shifts": "The blank only adds HfO₂ to HfO₂, which should shift nothing, yet its vacuum step lies 0.26 ± 0.05 V from that of the stack with no layer, for an unknown cause. So the zero of these shifts is unsure by about that much, and those from the blank were mostly more negative than the measured ones. This layer's mean shift is negative from the blank and positive from the stack with no layer, so the calculation doesn't show which way it moves a threshold.", "threshold_shift_of_all_cells_V": {"mean": -0.192, "standard_error": 0.068, "cells": 128, "mean_from_the_stack_with_no_layer": 0.073}, "r2SCAN": {"vacuum_step_hafnia_less_silica_eV": -1.759, "slab_gap_eV": 2.991, "highest_filled_state_shares": {"Si": 0.02, "O": 0.94, "Hf": 0.01, "Pa": 0.03, "Dy": 0.01}, "lowest_empty_state_shares": {"Si": 0.01, "O": 0.11, "Hf": 0.0, "Pa": 0.88, "Dy": 0.0}, "threshold_shift_V": 0.367, "largest_force_left_eV_per_angstrom": 0.174, "dopants": {"Dy": {"effective_coordination_number": 5.78, "oxygen_bond_angstrom": 2.3, "share_of_its_oxygens_on_Si": 0.59, "share_of_its_oxygens_on_Hf": 0.5}, "Pa": {"effective_coordination_number": 5.88, "oxygen_bond_angstrom": 2.21, "share_of_its_oxygens_on_Si": 0.42, "share_of_its_oxygens_on_Hf": 0.5}}, "Si_O_Si_bridges": 39, "oxygens_on_one_Si": 18, "O_O_bonds": 0}, "structure_from_the_learned_potentials": {"cell_angstrom": [10.5, 10.5, 29.0], "elements": "Si O O O O O O O O O Si Si O Si O O O O O Si O O Si Si Si O O Si O O O O O Si Si Si Si O O O Si O Si O O Si O Si O O O O O O O Si Si O O Si O Si Si O O Si O O O O O Si Hf Hf O Hf Hf O O O Hf O Hf O O O O O O O O O O O Hf Hf O O O O O O O O O O O Hf O O O Hf O Hf Hf O Hf O O Hf O Hf Hf O O Hf O O Hf O O Hf Hf O Hf O O O Hf O Hf O O Hf O O Pa O O O Pa O O Dy Dy O O Pa O Dy O O O Dy Pa O O O", "tags": "010010000000111110100001100110100011110101010110101010110010011000011110111212122212222222211122112221121221121212111212122211122111212111121221111111111111111111111111", "positions_angstrom": [[1.001, 0.464, 6.021], [0.65, 9.56, 9.993], [0.733, 9.462, 5.394], [10.414, 1.648, 5.679], [1.283, 8.676, 12.462], [9.079, 9.995, 8.358], [3.467, 5.588, 7.233], [7.79, 6.24, 5.033], [2.524, 7.428, 5.408], [0.857, 7.606, 7.346], [3.625, 1.691, 6.484], [9.263, 5.832, 5.616], [4.395, 1.342, 12.675], [3.645, 0.272, 11.685], [9.034, 4.793, 14.199], [2.058, 2.854, 14.043], [7.681, 6.606, 10.913], [1.061, 4.887, 7.582], [7.87, 2.502, 10.106], [0.24, 6.236, 7.976], [2.949, 3.075, 6.971], [9.174, 3.035, 7.712], [0.988, 7.881, 5.743], [8.939, 5.747, 10.306], [3.555, 4.965, 10.698], [4.939, 6.402, 5.085], [7.831, 2.153, 5.655], [8.964, 1.508, 11.224], [10.241, 6.385, 9.53], [4.55, 7.909, 7.165], [4.271, 2.3, 16.477], [6.599, 3.22, 7.712], [0.977, 0.293, 7.627], [2.572, 4.368, 7.845], [3.463, 7.365, 16.119], [10.462, 0.096, 8.932], [8.744, 4.184, 12.727], [7.487, 9.205, 10.236], [10.41, 6.859, 5.023], [3.975, 9.395, 12.51], [3.802, 6.824, 6.2], [9.302, 2.622, 12.473], [9.294, 2.764, 6.089], [8.082, 4.866, 9.252], [5.089, 1.95, 5.817], [6.056, 6.467, 10.828], [2.886, 4.302, 9.404], [7.906, 3.385, 8.69], [5.028, 2.273, 9.675], [3.947, 0.714, 7.718], [2.07, 0.518, 11.6], [9.305, 6.053, 7.24], [9.894, 0.205, 12.075], [6.349, 5.993, 7.195], [3.272, 3.868, 11.86], [2.963, 4.048, 13.455], [7.565, 9.588, 8.689], [6.233, 4.165, 5.258], [2.993, 6.418, 11.094], [6.339, 5.727, 5.588], [6.504, 0.295, 8.463], [5.027, 0.85, 8.969], [0.775, 9.96, 11.574], [2.498, 0.951, 5.573], [7.126, 8.416, 7.67], [6.422, 2.822, 6.126], [9.533, 4.225, 5.363], [9.582, 5.005, 11.581], [5.571, 7.188, 9.456], [5.227, 5.016, 10.694], [4.539, 10.418, 10.328], [5.906, 7.376, 7.9], [2.045, 2.842, 19.868], [8.858, 3.564, 19.699], [4.035, 8.286, 17.354], [8.831, 7.026, 23.548], [5.371, 8.574, 19.491], [1.827, 8.28, 21.964], [0.022, 9.18, 20.345], [1.83, 0.305, 22.158], [3.58, 9.692, 22.448], [5.329, 8.28, 21.966], [6.892, 5.892, 18.471], [0.083, 5.876, 23.972], [3.579, 3.069, 23.919], [8.83, 5.553, 22.162], [0.08, 8.316, 23.921], [5.328, 3.029, 21.962], [7.076, 3.068, 23.918], [7.079, 8.318, 23.923], [3.581, 0.629, 23.972], [8.491, 6.549, 19.564], [3.617, 4.206, 20.32], [6.83, 7.967, 18.119], [3.58, 4.441, 22.447], [0.08, 9.69, 22.45], [4.409, 3.639, 14.154], [5.352, 10.243, 18.25], [0.08, 3.067, 23.917], [7.079, 0.628, 23.977], [1.83, 3.03, 21.963], [7.048, 9.428, 20.336], [9.634, 1.208, 16.272], [3.58, 5.878, 23.975], [0.096, 4.075, 16.322], [8.829, 8.28, 21.966], [5.332, 0.304, 22.158], [0.674, 2.394, 17.022], [9.559, 9.539, 14.707], [5.329, 5.555, 22.159], [2.04, 7.883, 15.48], [7.079, 9.691, 22.452], [5.47, 7.281, 12.093], [1.831, 7.025, 23.546], [5.514, 2.962, 19.797], [9.806, 7.164, 16.431], [8.325, 0.845, 17.887], [8.829, 0.304, 22.163], [5.053, 6.565, 19.352], [5.33, 1.776, 23.546], [7.17, 4.226, 12.464], [8.83, 1.776, 23.547], [5.329, 7.026, 23.548], [7.078, 5.879, 23.972], [3.921, 1.776, 19.564], [3.554, 1.656, 14.722], [7.233, 1.996, 19.262], [0.08, 0.628, 23.973], [1.831, 1.777, 23.546], [1.528, 9.208, 17.925], [9.166, 9.577, 18.088], [1.8, 8.443, 19.794], [7.078, 4.442, 22.447], [9.76, 2.162, 18.579], [0.081, 4.441, 22.447], [5.389, 4.224, 18.2], [7.014, 4.411, 20.314], [7.005, 5.694, 16.393], [8.688, 8.434, 19.745], [1.832, 5.555, 22.156], [9.115, 5.325, 16.096], [3.576, 8.319, 23.918], [8.829, 3.03, 21.964], [3.443, 5.394, 18.576], [4.188, 10.379, 15.61], [3.54, 9.362, 20.18], [8.193, 0.836, 14.406], [0.208, 4.006, 20.331], [1.649, 1.305, 18.629], [8.468, 4.503, 17.988], [3.083, 7.505, 12.98], [10.029, 1.364, 9.894], [2.078, 6.632, 19.248], [5.91, 2.798, 11.564], [6.324, 9.404, 11.936], [7.193, 0.329, 16.385], [3.62, 5.811, 16.602], [3.487, 0.427, 17.658], [4.489, 7.578, 14.844], [5.93, 9.052, 16.066], [6.84, 9.713, 14.059], [2.525, 5.579, 13.719], [7.06, 2.452, 14.816], [5.664, 3.975, 15.883], [0.222, 9.056, 16.25], [7.475, 0.971, 11.986], [2.116, 3.834, 18.169], [1.905, 1.043, 16.019]]}, "structure_after_r2SCAN": {"cell_angstrom": [10.5, 10.5, 29.0], "elements": "Si O O O O O O O O O Si Si O Si O O O O O Si O O Si Si Si O O Si O O O O O Si Si Si Si O O O Si O Si O O Si O Si O O O O O O O Si Si O O Si O Si Si O O Si O O O O O Si Hf Hf O Hf Hf O O O Hf O Hf O O O O O O O O O O O Hf Hf O O O O O O O O O O O Hf O O O Hf O Hf Hf O Hf O O Hf O Hf Hf O O Hf O O Hf O O Hf Hf O Hf O O O Hf O Hf O O Hf O O Pa O O O Pa O O Dy Dy O O Pa O Dy O O O Dy Pa O O O", "tags": "010010000000111110100001100110100011110101010110101010110010011000011110111212122212222222211122112221121221121212111212122211122111212111121221111111111111111111111111", "positions_angstrom": [[1.001, 0.464, 6.021], [0.747, 9.488, 9.947], [0.733, 9.462, 5.394], [10.414, 1.648, 5.679], [1.617, 8.475, 12.309], [9.079, 9.995, 8.358], [3.467, 5.588, 7.233], [7.79, 6.24, 5.033], [2.524, 7.428, 5.408], [0.857, 7.606, 7.346], [3.625, 1.691, 6.484], [9.263, 5.832, 5.616], [4.814, 1.044, 12.443], [3.828, 0.064, 11.555], [9.749, 4.639, 14.01], [2.684, 2.64, 14.371], [7.712, 6.531, 10.96], [1.061, 4.887, 7.582], [7.957, 2.533, 10.107], [0.24, 6.236, 7.976], [2.949, 3.075, 6.971], [9.174, 3.035, 7.712], [0.988, 7.881, 5.743], [8.956, 5.728, 10.261], [3.656, 4.692, 10.724], [4.939, 6.402, 5.085], [7.831, 2.153, 5.655], [9.038, 1.541, 11.085], [10.235, 6.42, 9.517], [4.55, 7.909, 7.165], [4.991, 1.979, 16.218], [6.599, 3.22, 7.712], [0.977, 0.293, 7.627], [2.572, 4.368, 7.845], [4.437, 7.093, 15.807], [10.504, 0.008, 8.913], [9.048, 4.062, 12.694], [7.498, 9.132, 10.213], [10.41, 6.859, 5.023], [4.147, 9.275, 12.506], [3.802, 6.824, 6.2], [9.582, 2.522, 12.315], [9.294, 2.764, 6.089], [8.047, 4.882, 9.22], [5.089, 1.95, 5.817], [6.103, 6.358, 10.763], [2.955, 4.168, 9.387], [7.906, 3.385, 8.69], [5.092, 2.135, 9.802], [3.947, 0.714, 7.718], [2.265, 0.401, 11.58], [9.305, 6.053, 7.24], [10.179, 0.035, 12.125], [6.349, 5.993, 7.195], [3.402, 3.556, 11.87], [3.476, 3.772, 13.507], [7.565, 9.588, 8.689], [6.233, 4.165, 5.258], [3.094, 6.138, 11.141], [6.339, 5.727, 5.588], [6.504, 0.295, 8.463], [5.023, 0.784, 8.965], [1.01, 9.789, 11.536], [2.498, 0.951, 5.573], [7.126, 8.416, 7.67], [6.422, 2.822, 6.126], [9.533, 4.225, 5.363], [9.645, 4.881, 11.422], [5.57, 7.062, 9.426], [5.35, 4.849, 10.744], [4.524, 10.181, 10.14], [5.906, 7.376, 7.9], [2.967, 2.576, 19.398], [9.868, 3.343, 19.267], [5.006, 7.952, 17.08], [9.842, 6.67, 23.117], [6.371, 8.247, 19.175], [2.838, 7.924, 21.533], [1.019, 8.786, 19.926], [2.841, -0.051, 21.728], [4.59, 9.336, 22.017], [6.34, 7.924, 21.535], [7.811, 5.572, 18.113], [1.094, 5.52, 23.541], [4.59, 2.713, 23.488], [9.841, 5.197, 21.731], [1.091, 7.96, 23.49], [6.339, 2.673, 21.532], [8.087, 2.712, 23.487], [8.09, 7.962, 23.492], [4.592, 0.273, 23.541], [9.506, 6.166, 19.144], [4.598, 3.872, 19.883], [7.861, 7.662, 17.831], [4.591, 4.085, 22.016], [1.091, 9.335, 22.019], [5.02, 3.267, 13.814], [6.354, 9.901, 17.917], [1.091, 2.712, 23.486], [8.09, 0.273, 23.546], [2.841, 2.675, 21.532], [8.077, 9.098, 19.946], [10.557, 1.097, 15.832], [4.591, 5.522, 23.544], [0.998, 3.964, 16.052], [9.84, 7.924, 21.535], [6.343, -0.052, 21.727], [1.72, 2.231, 16.423], [10.44, 9.294, 14.526], [6.34, 5.199, 21.728], [2.969, 7.622, 15.212], [8.09, 9.335, 22.021], [5.492, 7.201, 11.982], [2.842, 6.669, 23.115], [6.495, 2.651, 19.361], [10.784, 7.019, 16.235], [9.37, 0.664, 17.504], [9.84, -0.052, 21.732], [6.015, 6.251, 19.0], [6.341, 1.42, 23.115], [7.442, 4.084, 12.812], [9.84, 1.42, 23.116], [6.34, 6.67, 23.117], [8.089, 5.523, 23.541], [4.881, 1.449, 19.162], [4.324, 1.197, 14.545], [8.236, 1.724, 18.855], [1.091, 0.272, 23.542], [2.842, 1.422, 23.115], [2.581, 8.973, 17.607], [10.208, 9.41, 17.776], [2.794, 8.074, 19.403], [8.089, 4.086, 22.016], [10.806, 1.991, 18.154], [1.092, 4.085, 22.016], [6.345, 3.903, 17.758], [7.967, 4.093, 19.896], [7.87, 5.54, 16.056], [9.675, 8.077, 19.3], [2.843, 5.2, 21.725], [10.03, 5.203, 15.865], [4.587, 7.963, 23.487], [9.84, 2.674, 21.533], [4.426, 5.082, 18.17], [5.225, 10.098, 15.353], [4.522, 9.06, 19.764], [8.996, 0.535, 14.112], [1.222, 3.746, 19.916], [2.623, 1.097, 18.08], [9.324, 4.182, 17.549], [3.408, 7.299, 12.9], [10.106, 1.285, 9.87], [3.032, 6.279, 18.834], [6.104, 2.727, 11.638], [6.511, 9.317, 12.012], [8.239, -0.084, 16.081], [4.608, 5.516, 16.203], [4.462, 0.056, 17.439], [5.372, 7.394, 14.529], [6.921, 8.669, 15.815], [7.673, 9.372, 13.797], [3.194, 5.326, 13.754], [7.817, 2.121, 14.708], [6.555, 3.787, 15.38], [1.196, 8.929, 15.983], [7.717, 0.884, 11.889], [3.074, 3.596, 17.727], [2.74, 0.404, 15.584]]}, "notes_on_the_results": {"known_limit": "Where our DFT code holds a lanthanide's 4f shell in the core, it uses pslibrary's PAW files with an added f projector. That projector was set by agreement with VASP, so a repeat in VASP isn't wholly independent. "}, "run_times": ["melt and quench of 2 cells with the learned potential PET-MAD, 64 runs (168 atoms): 2,068 to 5,717 s each on 4 vCPUs (AMD EPYC, Intel Xeon).", "r²SCAN relaxation in our DFT code, 128 runs (168 atoms): 324 to 1,745 s each on 16 vCPUs (AMD EPYC, Intel Xeon).", "HSE06 single point in our DFT code, 4 runs (168 atoms): 558 to 1,203 s each on 16 vCPUs (AMD EPYC, Intel Xeon)."]}